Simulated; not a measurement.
{"formula": "Ca3Zn4P2", "space_group": "P-62m", "property": "optical response and colour of a metal", "method": {"name": "r²SCAN", "program": "dft", "known_error": "In our tests on 21 metals, its reflectance near 633 nm missed the measured one by 4 percentage points in the median, but by 19 to 28 in copper, TiN and AuAl₂, and in an earlier test by 38 in VN."}, "notes": ["The spectrum is that of independent particles, without local fields or spin–orbit coupling. The free electrons' damping isn't calculated, but taken as 0.1 eV. The transitions between bands are smeared by 0.1 eV, and their lifetimes, which would smooth peaks and dips, are left out.", "A reflectance is a flat surface's at normal incidence, and the colour is that of its mirror reflection in daylight. They and ε are means over polarisations. The film is free-standing and has that mean ε, and the sunlight is AM1.5G. The sphere is far smaller than the wavelength, and a value for a range is a mean over photon energy. The dip is the lowest clear local minimum from 390 to 750 nm, and its place is only rough.", "The lowest plasmon is taken as the first energy at which ε₁ rises through zero with an ε₂ under 2, or under 5 if that zero is sharp. The strongest peak of energy loss can lie far higher."], "values": {"unscreened_plasma_energy_of_free_electrons_eV": 2.94, "least_unscreened_plasma_energy_over_polarisations_eV": 1.85, "polarisation_of_plasmon_and_onset": "along c", "lowest_plasmon_eV": 0.92, "interband_onset_eV": 0.92, "width_of_clear_window_above_plasmon_eV": 0.0, "reflectance_percent": {"450 nm": 50, "550 nm": 49, "633 nm": 55, "650 nm": 55}, "permittivity_at_633_nm": {"ε1": 11, "ε2": 15}, "dip_in_reflectance": {"wavelength_nm": 520, "reflectance_percent": 44}, "interband_ε2": {"0.5 eV": 3.7, "0.75 eV": 6.7, "1 eV": 2.7, "1.25 eV": 7.8, "1.5 eV": 13, "2 eV": 15, "3 eV": 27, "5 eV": 6.6}, "colour_CIELAB": {"L*": 76, "a*": 7, "b*": 1, "C*": 7}, "sunlight_absorbed_by_an_opaque_piece_percent": 51, "daylight_through_a_10_nm_film_percent": 23, "width_of_hyperbolic_range_eV": 0.45, "absorption_of_a_small_sphere_in_water_um2_per_um3": {"400 to 700 nm": 12, "700 to 1350 nm": 2.5}, "mean_interband_ε2_from_800_to_2500_nm": 6.6}, "structure": {"cell": {"a": 6.955, "c": 4.135}, "sites": [["Ca", "3f", 0.4269, 0, 0], ["Zn", "1a", 0, 0, 0], ["Zn", "3g", 0.7674, 0, 0.5], ["P", "2d", "1/3", "2/3", 0.5]], "relaxed_in": "r²SCAN", "starting_structure": "a calculated one from the Open Quantum Materials Database"}, "ground_state": {"method": "r²SCAN", "program": "dft", "energy_above_hull_meV_per_atom": 73, "magnetic_order": "none"}, "notes_on_the_results": {"notes": ["The free electrons' plasma energy is 2.94 eV (1.9 across c and 4.4 along c). The plasmon is given for light polarised along c, where the crystal conducts best. With the transitions between bands, the lowest plasmon lies at 0.92 eV, where that polarisation's ε₁ rises through zero and ε₂, with the free electrons' part, is 3.5. With such a loss a zero counts only if its width is under a fifth of its energy, and this one's width is 0.09 eV, which depends on the assumed damping. By axis, the lowest plasmons are: none under 8 eV (a zero at 0.36 eV is too damped) across c and 0.92 eV along c.", "Up to 8 eV, the mean ε₂ of the transitions between bands has local peaks of 7.1 at 0.7 eV, 26 at 1.7 eV and 27 at 3.0 eV. For light polarised along c, the ε₂ of the transitions between bands first reaches 1 at 0.92 eV. It is over 1 at the plasmon, so no clear window, in which it would stay under 1, opens there.", "At 633 nm, by axis, ε is 22 + 16i across c and −11 + 12i along c. Depending on the polarisation, it reflects 48% across c and 69% along c, a contrast of 21 points.", "Between 0.5 and 5 eV, a small sphere of it in water absorbs with its most prominent peak at 0.88 eV, where its cross-section for each volume is 10 μm² per μm³ and ε is −3.0 + 3.5i for the polarisation that absorbs most. By 5 eV that cross-section has risen further, to 86. The sphere's plasmon needs ε₁ near −3.5 and a small ε₂.", "From 0.42 eV to 0.87 eV the crystal is hyperbolic: ε₁ is negative for one polarisation and positive for another, and in both larger in size than ε₂. The loss matters least at 0.52 eV, where ε is 14 + 8.1i across c and −51 + 14i along c. Its lower end is set by the positive ε₁, and just beyond it ε is 6.2 + 7.1i across c. Its upper end is set by the negative ε₁, and just beyond it ε is −3.0 + 3.5i along c."]}, "run_times": {"this_property": ["r²SCAN single point with independent-particle optics (9 atoms, 539 k-points, 111 bands, k·p interpolation between the k-points): 64 s on 4 vCPUs (AMD EPYC)."]}}